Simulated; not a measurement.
{"formula": "Zr3Ti2Zn3", "space_group": "Immm", "property": "optical response and colour of a metal", "method": {"name": "r²SCAN", "program": "dft", "known_error": "In our tests on 21 metals, its reflectance near 633 nm missed the measured one by 4 percentage points in the median, but by 19 to 28 in copper, TiN and AuAl₂, and in an earlier test by 38 in VN."}, "notes": ["The spectrum is that of independent particles, without local fields or spin–orbit coupling. The free electrons' damping isn't calculated, but taken as 0.1 eV. The transitions between bands are smeared by 0.1 eV, and their lifetimes, which would smooth peaks and dips, are left out.", "A reflectance is a flat surface's at normal incidence, and the colour is that of its mirror reflection in daylight. They and ε are means over polarisations. The film is free-standing and has that mean ε, and the sunlight is AM1.5G. The sphere is far smaller than the wavelength, and a value for a range is a mean over photon energy.", "These are the figures of the magnetic order that is given, and can change much with that order. The plasma energy and colour can be far off if the moments are false.", "The lowest plasmon is taken as the first energy at which ε₁ rises through zero with an ε₂ under 2, or under 5 if that zero is sharp. The strongest peak of energy loss can lie far higher. Over 8 eV ε₁ often grazes zero, so the plasmon can be many eV wide, and another zero could have counted. Its energy hasn't been tested against measurement.", "The remaining notes are on the crystal's structure and ground state.", "r²SCAN can give a metal moments that are too large, or that the real one lacks, and can choose the wrong order."], "caution": "The crystal's structure or ground state is in some doubt; see the notes after the results.", "values": {"unscreened_plasma_energy_of_free_electrons_eV": 2.6, "least_unscreened_plasma_energy_over_polarisations_eV": 1.44, "polarisation_of_plasmon_and_onset": "along a", "lowest_plasmon_eV": 15.36, "interband_onset_eV": null, "reflectance_percent": {"450 nm": 54, "550 nm": 52, "633 nm": 53, "650 nm": 53}, "permittivity_at_633_nm": {"ε1": 4.3, "ε2": 22}, "interband_ε2": {"0.5 eV": 42, "0.75 eV": 42, "1 eV": 38, "1.25 eV": 33, "1.5 eV": 27, "2 eV": 22, "3 eV": 17, "5 eV": 5.9}, "colour_CIELAB": {"L*": 78, "a*": 0, "b*": -1, "C*": 1}, "sunlight_absorbed_by_an_opaque_piece_percent": 44, "daylight_through_a_10_nm_film_percent": 21, "width_of_hyperbolic_range_eV": 0.0, "absorption_of_a_small_sphere_in_water_um2_per_um3": {"400 to 700 nm": 13, "700 to 1350 nm": 4.5}, "mean_interband_ε2_from_800_to_2500_nm": 37}, "structure": {"cell": {"a": 3.32, "b": 4.63, "c": 18.993}, "sites": [["Zr", "2a", 0, 0, 0], ["Zr", "4j", 0.5, 0, 0.3752], ["Ti", "4i", 0, 0, 0.2427], ["Zn", "2c", 0.5, 0.5, 0], ["Zn", "4j", 0.5, 0, 0.1284]], "relaxed_in": "r²SCAN", "starting_structure": "a calculated one from the Alexandria database"}, "ground_state": {"method": "r²SCAN", "program": "dft", "energy_above_hull_meV_per_atom": 34, "magnetic_order": "ferromagnetic", "kind_of_order_is_decided_in_this_method": false}, "notes_on_the_results": {"notes": ["The free electrons' plasma energy is 2.60 eV (3.1 along a, 2.9 along b and 1.4 along c). The plasmon is given for light polarised along a, where the crystal conducts best. That polarisation's ε₁ first rises through zero at 0.41 eV, but with an ε₂ of 47 that is too damped to count as a plasmon. The lowest zero that is sharp, or has little loss, is the plasmon at 15.36 eV.", "For light polarised along a, the ε₂ of the transitions between bands is already over 1 at 0.3 eV, the lowest energy that is looked at, so no onset is given. A clear window, in which it stays under 1 just above the plasmon, is looked for only where the plasmon lies under 5 eV.", "At 633 nm, depending on the polarisation, it reflects 51% along a, 52% along b and 55% along c, a contrast of 4 points.", "The absorption of a small sphere of it in water has no strong, clear peak between 0.5 and 5 eV, but rises to 85 μm² per μm³ by 5 eV. The sphere's plasmon needs ε₁ near −3.5 and a small ε₂.", "From 7.03 eV to 7.61 eV, ε₁ is negative for one polarisation and positive for another, and that is the widest of several such stretches. But to count as hyperbolic it has to be larger in size than ε₂ in both, and no such range is 0.05 eV wide. Within that stretch it comes nearest at 7.44 eV, where ε is −2.2 + 6.8i along a, −1.1 + 6.3i along b and 0.28 + 5.9i along c.", "The remaining notes are on the crystal's structure and ground state.", "The magnetic order is undecided, since the lowest states are too close to rank with confidence."]}, "run_times": {"this_property": ["r²SCAN single point with independent-particle optics (8 atoms, 960 k-points, 119 bands, k·p interpolation between the k-points, spin-polarised): 82 s on 16 vCPUs (AMD EPYC)."]}}